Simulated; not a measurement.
{"formula": "K2Mg3H8", "space_group": "C2/m", "property": "relaxed structure and formation energy", "method": {"name": "r²SCAN", "program": "dft", "known_error": "On compounds other than oxides and halides in our tests, it missed measured formation enthalpies by 0.06 eV per atom and volumes by 1.6% on average. Its competing phases and elements may have used any of our builds. Put on one zero, their energies agreed within 0.13 meV per atom in nine of ten, but about one magnetic run in fifty ended in another state."}, "notes": ["A learned potential took the relaxation's first steps, and DFT finished it. No distortion of lower symmetry was looked for, except any that an order of spins or orbitals brings, so the crystal may be unstable against one.", "The hull is built from a list of measured and predicted phases of these elements, in the same method. Most of those were relaxed by a learned potential and then loosely by DFT, which in a few left the potential's cell as it was.", "The formation energy leaves out zero-point energy, which matters with so much hydrogen.", "A label such as Mg1 counts that element's sites, in the structure's order.", "The formation energy is relative to bcc K, hcp Mg and H₂ molecules.", "Our list of phases has no other structure of this formula, so none was compared.", "The gap in r²SCAN is typically 20 to 30% too narrow, by our tests."], "structure": {"cell": {"a": 12.37, "b": 6.227, "c": 5.202, "beta": 110.1}, "sites": [["K", "4i", 0.2804, 0, 0.8356], ["Mg", "2a", 0, 0, 0], ["Mg", "4h", 0, 0.2593, 0.5], ["H", "4i", 0.0876, 0, 0.4069], ["H", "4i", 0.3996, 0, 0.5153], ["H", "8j", 0.0871, 0.2112, 0.8808]], "relaxed_in": "r²SCAN", "before_relaxation": {"source": "a calculated one from the Alexandria database", "space_group": "C2/m", "cell": {"a": 12.289, "b": 6.217, "c": 5.206, "beta": 110.06}, "sites": [["K", "4i", 0.2813, 0, 0.8341], ["Mg", "2a", 0, 0, 0], ["Mg", "4h", 0, 0.2593, 0.5], ["H", "4i", 0.0889, 0, 0.4085], ["H", "4i", 0.3983, 0, 0.5146], ["H", "8j", 0.0883, 0.2116, 0.8816]]}}, "values": {"formation_energy_eV_per_atom": -0.303, "energy_above_hull_meV_per_atom": 34, "cohesive_energy_eV_per_atom": 2.27, "band_gap_eV": 3.85, "gap_is_direct": false, "least_direct_gap_eV": 4.15, "density_g_per_cm3": 1.4, "volume_Å3_per_atom": 14.47, "magnetic_order": "none", "dimensions_of_bonding": 3, "is_polar": false, "nearest_neighbours_Å": {"Mg–H": 1.93, "K–H": 2.54}, "neighbours": {"K": "6 H at 2.54 to 2.81 Å [distorted KH₆ trigonal prism]", "Mg1": "6 H (4 at 1.93 and 2 at 2.02 Å) [MgH₆ octahedron, angles 80 to 100°]", "Mg2": "6 H (2 at 1.93, 2 at 1.97 and 2 at 2.09 Å) [MgH₆ octahedron, angles 78 to 102°]", "H1": "3 Mg (1 at 2.02 and 2 at 2.09 Å) and 1 K at 2.65 Å", "H2": "2 Mg at 1.97 Å (99° apart) and 1 K at 2.58 Å", "H3": "2 Mg at 1.93 Å (105° apart) and 2 K at 2.54 and 2.81 Å"}, "shortest_distances_of_other_pairs_Å": {"Mg–Mg": 3.0, "K–Mg": 3.68, "K–K": 3.75}, "lowest_mixture_of_other_formulas": [{"formula": "KMgH3", "space_group": "Pm-3m", "share_of_atoms": 0.769, "formation_energy_eV_per_atom": -0.359, "structure_is_from": "the Materials Project"}, {"formula": "MgH2", "space_group": "P4_2/mnm", "share_of_atoms": 0.231, "formation_energy_eV_per_atom": -0.265, "structure_is_from": "the Materials Project"}], "energy_above_that_mixture_meV_per_atom": 34}, "notes_on_the_results": {"notes": ["Through its 6 H, each Mg shares edges with 4 Mg. That count leaves out K.", "The relaxed crystal is itself among the listed phases, one from Alexandria.", "No moments survive from a start with parallel spins.", "The band gap is indirect, from a point near k = (1.04, 0, −0.32) to Γ. The least direct gap lies at a point near k = (0, 0.08, 0). Here k is in the reciprocal axes of the conventional cell."]}, "run_times": {"relaxation_and_ground_state": ["The learned potential PET-MAD, first guess at the structure, which DFT may not use (13 atoms): 13 s on 4 vCPUs (Intel Xeon).", "r²SCAN single point (13 atoms, 48 k-points, spin-polarised): 5 s on 16 vCPUs (AMD EPYC).", "r²SCAN single point (13 atoms, 192 k-points): 18 s on 4 vCPUs (Intel Xeon Platinum 8259CL).", "r²SCAN relaxation (13 atoms, 48 k-points, 6 steps): 17 s on 4 vCPUs (Intel Xeon Platinum 8124M).", "r²SCAN single point with band energies, 3 runs (13 atoms, 48 k-points): from 5 s (bands at 21 k-points) to 12 s (bands at 116 k-points) on 4 vCPUs, summing to 24 s.", "Together these used 6.1 vCPU-minutes."]}}